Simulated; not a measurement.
{"formula": "Pd2Sc2O7", "space_group": "Fd-3m", "property": "infrared spectrum", "method": {"name": "r²SCAN, from the harmonic vibrations at Γ and the Born charges", "program": "dft", "known_error": "In our tests of r²SCAN on 200 measured infrared and Raman lines of 41 crystals, half of the frequencies were within 1.6% and nine in ten within 7%, soft ones worst, but no intensity was compared with a measurement."}, "notes": ["By symmetry, the optical modes are A1g + Eg + 4T2g, seen in Raman spectra alone; 7T1u, seen in infrared spectra alone; and 3A2u + 3Eu + 2T1g + 4T2u, seen in neither.", "Only a few kinds of bond are examined in naming a mode's motion, so it may also stretch others.", "The lines are at their harmonic, transverse frequencies. Stability away from Γ wasn't calculated. Intensities are areas, averaged over directions and for a mole of the formula as it's written. A relative one has the largest as 100, and is null where symmetry forbids the line. Only the main shares of the kinetic energy are given.", "The remaining notes are on the crystal's structure and ground state.", "In our tests on compounds of Rh, Ir, Pd, Pt or Au with oxygen or a halogen, the gap in r²SCAN was typically 30 to 50% narrower than HSE06's, which may itself be too wide."], "caution": "Some of these results are doubtful; see the notes after them.", "structure": {"origin_choice": 2, "cell": {"a": 9.809}, "sites": [["Pd", "16c", 0, 0, 0], ["Sc", "16d", 0.5, 0.5, 0.5], ["O", "8b", 0.375, 0.375, 0.375], ["O", "48f", 0.3468, 0.125, 0.125]], "relaxed_in": "r²SCAN", "starting_structure": "a calculated one from the Alexandria database"}, "values": {"infrared_active_lines": 7, "strongest_line_cm-1": 669, "its_intensity_km_per_mol": 3031, "total_intensity_km_per_mol": 8149, "highest_polar_longitudinal_frequency_cm-1": 719, "lines": [{"frequency_cm-1": 136, "symmetry": "T2u", "relative_intensity": null, "raman_active": false, "kinetic_energy": "Sc 99%"}, {"frequency_cm-1": 161, "symmetry": "Eu", "relative_intensity": null, "raman_active": false, "kinetic_energy": "Sc 55%, Pd 36%"}, {"frequency_cm-1": 169, "symmetry": "T1u", "relative_intensity": 50, "raman_active": false, "kinetic_energy": "Sc 58%, Pd 35%"}, {"frequency_cm-1": 220, "symmetry": "T1u", "relative_intensity": 0, "raman_active": false, "kinetic_energy": "Sc 78%, Pd 20%"}, {"frequency_cm-1": 227, "symmetry": "T2u", "relative_intensity": null, "raman_active": false, "kinetic_energy": "Pd 86%"}, {"frequency_cm-1": 264, "symmetry": "T1g", "relative_intensity": null, "raman_active": false, "kinetic_energy": "O 100%"}, {"frequency_cm-1": 271, "symmetry": "T1u", "relative_intensity": 4, "raman_active": false, "kinetic_energy": "Pd 48%, Sc 27%, O 26%"}, {"frequency_cm-1": 272, "symmetry": "Eu", "relative_intensity": null, "raman_active": false, "kinetic_energy": "Sc 44%, Pd 37%, O 19%"}, {"frequency_cm-1": 309, "symmetry": "A2u", "relative_intensity": null, "raman_active": false, "kinetic_energy": "Pd 84%"}, {"frequency_cm-1": 334, "symmetry": "T1u", "relative_intensity": 1, "raman_active": false, "kinetic_energy": "O 85%"}, {"frequency_cm-1": 359, "symmetry": "T2g", "relative_intensity": null, "raman_active": true, "kinetic_energy": "O 100%"}, {"frequency_cm-1": 381, "symmetry": "T1u", "relative_intensity": 96, "raman_active": false, "kinetic_energy": "O 84%"}, {"frequency_cm-1": 408, "symmetry": "T2u", "relative_intensity": null, "raman_active": false, "kinetic_energy": "O 93%"}, {"frequency_cm-1": 413, "symmetry": "A2u", "relative_intensity": null, "raman_active": false, "kinetic_energy": "Sc 74%"}, {"frequency_cm-1": 417, "symmetry": "T2g", "relative_intensity": null, "raman_active": true, "kinetic_energy": "O 100%"}, {"frequency_cm-1": 459, "symmetry": "Eg", "relative_intensity": null, "raman_active": true, "kinetic_energy": "O 100%"}, {"frequency_cm-1": 501, "symmetry": "A1g", "relative_intensity": null, "raman_active": true, "kinetic_energy": "O 100%"}, {"frequency_cm-1": 518, "symmetry": "A2u", "relative_intensity": null, "raman_active": false, "kinetic_energy": "O 80%, Sc 18%"}, {"frequency_cm-1": 553, "symmetry": "T2g", "relative_intensity": null, "raman_active": true, "kinetic_energy": "O 100%"}, {"frequency_cm-1": 568, "symmetry": "T1u", "relative_intensity": 18, "raman_active": false, "kinetic_energy": "O 82%, Pd 18%", "motion": "stretches Pd–O"}, {"frequency_cm-1": 574, "symmetry": "Eu", "relative_intensity": null, "raman_active": false, "kinetic_energy": "O 72%, Pd 27%", "motion": "stretches Pd–O"}, {"frequency_cm-1": 664, "symmetry": "T1g", "relative_intensity": null, "raman_active": false, "kinetic_energy": "O 100%", "motion": "stretches Pd–O"}, {"frequency_cm-1": 669, "symmetry": "T1u", "relative_intensity": 100, "raman_active": false, "kinetic_energy": "O 87%", "motion": "stretches Pd–O"}, {"frequency_cm-1": 704, "symmetry": "T2u", "relative_intensity": null, "raman_active": false, "kinetic_energy": "O 93%", "motion": "stretches Pd–O"}, {"frequency_cm-1": 724, "symmetry": "T2g", "relative_intensity": null, "raman_active": true, "kinetic_energy": "O 100%", "motion": "stretches Pd–O"}]}, "ground_state": {"method": "r²SCAN", "program": "dft", "energy_above_hull_meV_per_atom": 0, "magnetic_order": "none"}, "notes_on_the_results": {"notes": ["The second strongest line, at 381 cm⁻¹, is 96% as strong as the strongest, so a small error could make them change places.", "The Born charges, as means over directions and each element's atoms, are 2.68 for Pd, 4.04 for Sc and −1.92 for O. A line's dipole needn't follow from the mean Born charges, since their principal values run from 0.20 to 3.92 for Pd and from −2.80 to −1.13 for O. A flat surface's strongest phonon polariton, at which the permittivity is −1, lies at 713 cm⁻¹."]}, "run_times": {"this_property": ["r²SCAN DFPT Γ-point phonons, permittivity and Born charges with their ground state (22 atoms, 4×4×4 k-mesh, further k-points of its own for the field's response): 52 s on 16 vCPUs (AMD EPYC)."]}}